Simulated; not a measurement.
{"formula": "Zr3Ge", "space_group": "I-4", "property": "Bader charges", "method": {"name": "r²SCAN, with Bader's analysis of the density", "program": "our DFT code", "known_error": "In our tests on over 100 crystals, our DFT code's and VASP's mean charges of an element differed by 0.01 e in the median, and by about 0.3 e at most, in perchlorates, where our DFT code's match a calculation with all the electrons."}, "notes": ["Sites are numbered by element in the order of the structure's list, and are given only where an element's atoms differ by 0.05 e or more.", "A Bader charge is not an oxidation state: in a salt it's usually smaller, and in an alloy it also counts how the atoms share the space.", "Our own script averages the atoms' charges, and gives any maximum of the density on a bond between two like atoms of a non-metal or metalloid to those atoms.", "Electrons between the atoms, as in an electride, count as an atom's unless the density has a maximum there."], "values": {"mean_charges_e": {"Zr": 0.68, "Ge": -2.05}, "charges_of_unlike_sites_e": {"Zr1": 0.96, "Zr2": 0.55, "Zr3": 0.54}, "mean_basin_volumes_Å3": {"Zr": 19.7, "Ge": 25.7}}, "structure": {"cell": {"a": 11.13, "c": 5.467}, "sites": [["Zr", "8g", 0.0292, 0.1384, 0.2291], ["Zr", "8g", 0.0812, 0.6082, 0.019], ["Zr", "8g", 0.1805, 0.7159, 0.4991], ["Ge", "8g", 0.0407, 0.2059, 0.7206]], "relaxed_in": "r²SCAN", "starting_structure": "a calculated one from the Alexandria database"}, "ground_state": {"method": "r²SCAN", "program": "our DFT code", "energy_above_hull_meV_per_atom": 25, "magnetic_order": "none"}, "notes_on_the_results": {"notes": ["The remaining notes are on the crystal's structure and ground state.", "Another structure of this formula, one from the Materials Project in space group P4_2/n, lies 17 meV per atom below the crystal."]}, "run_times": {"this_property": ["Our DFT code, r²SCAN single point with Bader charges (16 atoms, 320 k-points): 36 s on 16 vCPUs (AMD EPYC)."]}}